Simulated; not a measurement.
{"formula": "SrCO3", "space_group": "Pnma", "property": "doping limits", "method": {"name": "r²SCAN supercells of the charged native defects, at one k-point, corrected for their size, and set against HSE06's band edges", "program": "VASP 6.6.1, with our DFT code for the band edges and the permittivity, and pydefect 0.10.1 for the correction", "known_error": "Where two crystals' limits differed by 0.75 eV or more, the one with the lower value had reached the higher measured carrier density in 26 of 26 p-type pairs, mostly against three oxides, and 36 of 47 n-type ones, and in wide gaps the limits can be too hopeful by 0.7 eV or more."}, "notes": ["The limits are from vacancies of Sr, C and O; the vacancy of a whole CO₃ ion; interstitial Sr, C and O; the antisites O on Sr, O on C, Sr on O and C on O. Net charges are in brackets, with any spin. With its electrons paired, each is taken at its usual charges, or, if it has none, at growing charges of both signs, up to one that is too great for it, and beyond 4 only as far as its ions' full charges lead. Unpaired electrons are tried where one of those states has a level for them. A listed state needn't be the defect's stable one anywhere in the gap, and at a high charge may include carriers that the host traps beside it. No molecular ion was calculated as an interstitial. The supercell has 80 atoms, and its images lie 10.3 Å apart. There, at one mean-value k-point, away from Γ, VASP relaxed 76 defect structures with PBEsol, and then, with r²SCAN, each defect's best at each charge that it held. A relaxation stops, often at its first step in the second functional, once it is predicted to gain under 4 meV more in the first or 8 meV in the second, and that gain is counted. One that runs out of steps may have up to 50 meV left. The size correction (after Kumagai and Oba) uses a static permittivity of 6.3 to 7.9 by axis.", "A limit is the Fermi level at which the first of these native defects costs nothing, and says nothing of whether a dopant dissolves or is shallow.", "The remaining notes are on the crystal's structure and ground state.", "The gap in r²SCAN is typically 20 to 30% too narrow, by our tests."], "caution": "Some of these results are doubtful; see the notes after them.", "structure": {"cell": {"a": 5.987, "b": 5.114, "c": 8.434}, "sites": [["Sr", "4c", 0.2434, 0.25, 0.0837], ["C", "4c", 0.087, 0.25, 0.7416], ["O", "4c", 0.0963, 0.25, 0.5894], ["O", "8d", 0.0876, 0.0321, 0.8183]], "relaxed_in": "r²SCAN", "starting_structure": "a measured one from the Crystallography Open Database"}, "values": {"host_band_gap_eV": 6.44, "p_type_limit_above_valence_band_eV": 0.3, "n_type_limit_below_conduction_band_eV": 0.9, "growth_for_these_limits": "the best for each doping", "are_only_lower_bounds": true}, "ground_state": {"method": "r²SCAN", "program": "our DFT code", "energy_above_hull_meV_per_atom": 0, "magnetic_order": "none"}, "notes_on_the_results": {"notes": ["Aligned by the mean electrostatic potential, HSE06's valence-band top lies 0.89 eV below r²SCAN's, and its conduction-band bottom 0.46 eV above r²SCAN's, whose gap is 5.09 eV with the supercell's settings. The chemical potentials are bounded by the crystal's competing phases, calculated in our DFT code with r²SCAN at 0 K, and by O₂ at 1000 K and 1 bar, with free energies from CODATA and the NIST-JANAF tables. Any lower form of its own formula is ignored.", "p-type limit: 0.30 eV, counted from the valence-band top into the gap. With the Fermi level there, the CO₃ vacancy (2+) costs nothing. This is in the growth that favours p-type doping most, with chemical potentials, counted from the elements at 0 K, of −7.12 eV for Sr, −1.89 eV for C and −1.10 eV for O, in equilibrium with O₂ gas at 1000 K and 1 bar and solid CO₂ from the Materials Project.", "In that growth, with the Fermi level at the valence-band top, the formation energies, in the order in which the donors would pin it, are −0.60 eV for the CO₃ vacancy (2+), −0.21 eV for the O vacancy (2+), 1.50 eV for interstitial Sr (2+), 3.05 eV for Sr on O (4+), 3.20 eV for Sr on O (3+, spin 1/2), 5.07 eV for C on O (4+), 1.28 eV for the O vacancy (+, spin 1/2), 4.46 eV for C on O (3+, spin 1/2), 4.46 eV for Sr on O (2+), 5.58 eV for C on O (2+), 3.11 eV for the CO₃ vacancy (+, spin 1/2), 5.92 eV for O on Sr (+, spin 1/2), 9.08 eV for Sr on O (+, spin 1/2) and 9.75 eV for C on O (+, spin 1/2). Where a defect costs more at a greater charge, by these energies it never takes that charge with the Fermi level in the gap. For interstitial C (4+) and a lower form of C on O (4+) there is only a rough estimate from PBEsol, by which each would pin the Fermi level later. Around the CO₃ vacancy (2+), its 2 nearest C (at first 3.00 Å away) move about 0.2 Å inwards, and its 6 nearest Sr (at first 3.03 to 3.56 Å away) move by 0.1 to 0.3 Å outwards, counted from where the ion's middle was.", "n-type limit: 0.90 eV, counted from the conduction-band bottom into the gap. With the Fermi level there, the Sr vacancy (2−) costs nothing. This is in the growth that favours n-type doping most, with chemical potentials, counted from the elements at 0 K, of −2.77 eV for Sr, 0.00 eV for C and −3.18 eV for O, in equilibrium with elemental C and solid SrO from the Materials Project.", "In that growth, with the Fermi level at the conduction-band bottom, the formation energies, in the order in which the acceptors would pin it, are −1.79 eV for the Sr vacancy (2−), −1.34 eV for interstitial O (2−), −1.91 eV for the C vacancy (4−), −0.71 eV for the C vacancy (3−, spin 1/2), 0.13 eV for O on C (6−), 0.84 eV for O on C (5−, spin 1/2), 1.31 eV for O on C (4−), 0.83 eV for C on O (2−), 2.31 eV for O on C (3−, spin 1/2), 3.17 eV for Sr on O (4−), 2.57 eV for C on O (3−, spin 1/2), 4.17 eV for C on O (4−), 1.37 eV for interstitial O (−, spin 1/2), 1.54 eV for C on O (−, spin 1/2), 3.77 eV for O on Sr (2−), 3.98 eV for O on C (2−), 5.35 eV for Sr on O (2−), 3.78 eV for the Sr vacancy (−, spin 1/2), 6.16 eV for Sr on O (−, spin 1/2), 6.65 eV for O on C (−, spin 1/2) and 7.44 eV for O on Sr (−, spin 1/2). Where a defect costs more at a greater charge, by these energies it never takes that charge with the Fermi level in the gap. For O on Sr (4−), a lower form of O on C (4−), a lower form of Sr on O (4−) and Sr on O (3−) there is only a rough estimate from PBEsol, by which each would pin the Fermi level later. Around the Sr vacancy (2−), its 9 nearest O (at first 2.57 to 2.73 Å away) move about 0.2 Å outwards, and its 3 nearest C (at first 3.05 Å away) move about 0.15 Å outwards.", "HSE06 often falls short in a gap this wide. DD-RSH-CAM, a hybrid whose exact exchange follows the crystal's screening in r²SCAN, puts the band edges 9.4 eV apart, by our DFT code and without spin–orbit coupling. In oxides that is often 0.5 eV or more too wide. With its edges in place of HSE06's, the same defects would give a p-type limit of 2.22 eV and an n-type limit of 1.95 eV. That can't be trusted across so large a difference, but the limits from HSE06 are probably too hopeful.", "O on Sr (2+), O on C (2+), O on C (+), C on O (6+) and C on O (5+) are left out, since each doesn't hold that charge here, and takes electrons from the valence band or from distant atoms. Whether a defect holds a charge was tested only in PBEsol or r²SCAN, so a state that is left out might be held with the Fermi level between r²SCAN's band edge and HSE06's. The p-type limit lies beyond r²SCAN's own band edge, so such a state could pin the Fermi level sooner. One of the runs for each of Sr on O (4+), C on O (2+), C on O (4+) and O on Sr (4−) gave no usable energy, so a cheaper form may have been missed. A hole or an electron in a wide orbital that is made of a band's own states is taken to move with that band's edge from r²SCAN to HSE06. The formation energies above include that change, which is 0.89 eV for O on Sr (+, spin 1/2) and 0.89 eV for the Sr vacancy (−, spin 1/2).", "A self-trapped hole in the perfect crystal, which isn't counted here, costs nothing with the Fermi level 0.79 eV above the valence-band top, so by this method it pins the Fermi level there first.", "A self-trapped electron in the perfect crystal, which isn't counted here, costs nothing with the Fermi level 1.21 eV below the conduction-band bottom, so by this method it pins the Fermi level there first."]}, "run_times": {"this_property": ["Our DFT code, r²SCAN single point (20 atoms, 36 k-points): 4 s on 4 vCPUs (AMD EPYC).", "Our DFT code, HSE06 single point with band energies (20 atoms, 24 k-points, bands at 1 k-point): 35 s on 16 vCPUs (Intel Xeon).", "Our DFT code, r²SCAN single point with band energies (20 atoms, 90 k-points, bands at 4 k-points): 10 s on 4 vCPUs (AMD EPYC).", "Our DFT code, r²SCAN DFPT Γ-point phonons, permittivity and Born charges with their ground state (20 atoms, 36 k-points, further k-points of its own for the field's response): 32 s on 16 vCPUs (AMD EPYC).", "pydefect, finite-size charge corrections, 107 runs: 2 to 4 s each on 4 vCPUs, summing to 4.1 min.", "Our DFT code, r²SCAN DFPT permittivity and Born charges with their ground state (20 atoms, 36 k-points, further k-points of its own for the field's response): 14 s on 16 vCPUs (AMD EPYC).", "Our DFT code, RPA@r²SCAN dielectric matrix at one q-point with its ground state (20 atoms, 2 k-points, 1,077 empty bands, 150 eV screening cutoff): 27 s on 16 vCPUs (Intel Xeon).", "Our DFT code, DD-RSH-CAM single point (20 atoms, 24 k-points): 53 s on 16 vCPUs (Intel Xeon).", "Our DFT code, DD-RSH-CAM's screened stand-in single point with band energies (20 atoms, 24 k-points, bands at 1 k-point): 27 s on 16 vCPUs (AMD EPYC).", "Its runs, timed or not, include those on the perfect crystal, and any on an element, but not those behind its hull of competing phases."]}}